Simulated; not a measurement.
{"formula": "La2O2S", "space_group": "P-3m1", "property": "relaxed structure and ground state", "method": {"name": "PBEsol", "program": "dft", "in_general": "The crystal is relaxed with density functional theory in a plane-wave PAW code, using PBEsol, a GGA functional, with spin. DFT starts from a learned potential's guess (PET-MAD or PET-OMat) where that lies near the starting structure, and from the starting structure too where the guess goes far. A few collinear magnetic orders are tried wherever a moment survives, and the relaxation keeps the starting symmetry unless such an order lowers it. All this is at 0 K, for perfectly ordered crystals, without zero-point energy, spin–orbit coupling, a Hubbard U or long-range dispersion forces."}, "values": {"volume_Å3_per_atom": 19.22, "density_g_per_cm3": 5.91, "formation_energy_eV_per_atom": -3.21, "band_gap_eV": 2.97, "least_direct_gap_eV": 3.14, "magnetic_order": "none"}, "structure": {"cell": {"a": 4.018, "c": 6.874}, "sites": [["La", "2d", "1/3", "2/3", 0.2797], ["O", "2d", "1/3", "2/3", 0.6285], ["S", "1a", 0, 0, 0]], "relaxed_in": "PBEsol", "starting_structure": "a measured one from the Crystallography Open Database", "before_relaxation": {"space_group": "P-3m1", "cell": {"a": 4.049, "c": 6.939}, "sites": [["La", "2d", "1/3", "2/3", 0.2793], ["O", "2d", "1/3", "2/3", 0.6287], ["S", "1a", 0, 0, 0]]}}, "measured": ["Measured at an unlisted temperature: a = 4.049 Å and c = 6.939 Å (Morosin, Acta Crystallographica B 29, 2647, 1973; COD 2106402). The relaxed volume is 2.5% smaller. In the measured cell, the relaxed fractional coordinates put every atom within 0.01 Å of its measured place."], "notes_on_the_results": {"notes": ["Relaxed La₂O₂S: space group P-3m1, 5 atoms in the primitive cell, 19.22 Å³ per atom, 5.91 g/cm³", "Neighbours: La has 4 O at 2.40 Å and 3 S at 3.01 Å. O has 4 La at 2.40 Å. S has 6 La at 3.01 Å. The shortest La–La distance is 3.81 Å.", "Formation energy: −3.210 eV per atom, from double hcp La (space group P6_3/mmc), O₂ molecules and orthorhombic S₈ (space group Fddd).", "Magnetism: no moments survive from a start with parallel spins.", "Band gap (PBEsol): 2.97 eV, indirect, from A to K. The least direct gap is 3.14 eV, at Γ."]}, "run_times": {"this_calculation": ["PBEsol single point, 2 runs (5 atoms): 4 s (144 k-points, spin-polarised) and 6 s (450 k-points) on 4 vCPUs (Intel Xeon).", "PBEsol relaxation (5 atoms, 144 k-points, 6 steps): 6 s on 4 vCPUs (Intel Xeon).", "PBEsol single point with band energies, 4 runs (5 atoms, 144 k-points): from 3 s (bands at 5 k-points) to 6 s (bands at 83 k-points) on 4 vCPUs, summing to 18 s.", "Together these used 2.3 vCPU-minutes."]}}